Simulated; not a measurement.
{"formula": "ZnS", "space_group": "R3m", "property": "point defect", "of": {"defect": "P on S's site", "site": ["S", "3a", 0, 0, 0.3166]}, "method": {"name": "HSE06 supercell at one k-point, with the atoms held where r²SCAN left them after a search in PBEsol, and corrected for its size", "program": "VASP 6.6.1, with our DFT code for the band gap and the permittivities, and pydefect 0.10.1 for the correction", "known_error": "Only two deep acceptors' levels were checked, which were 0.06 and 0.13 eV deeper than measured; it binds localised holes less deeply than our study in r²SCAN, by up to 2 eV in the widest gaps."}, "notes": ["Only the nearest neighbours are listed, so longer bonds may be left out.", "The remaining notes are on the crystal's structure and ground state.", "The gap in r²SCAN is typically 20 to 30% too narrow, by our tests."], "caution": "Some of these results are doubtful; see the notes after them.", "structure": {"cell": {"a": 3.807, "c": 46.802}, "sites": [["Zn", "3a", 0, 0, 0], ["Zn", "3a", 0, 0, 0.1334], ["Zn", "3a", 0, 0, 0.2667], ["Zn", "3a", 0, 0, 0.4001], ["Zn", "3a", 0, 0, 0.5335], ["S", "3a", 0, 0, 0.0499], ["S", "3a", 0, 0, 0.1833], ["S", "3a", 0, 0, 0.3166], ["S", "3a", 0, 0, 0.45], ["S", "3a", 0, 0, 0.5834]], "relaxed_in": "r²SCAN", "starting_structure": "a measured one from the Crystallography Open Database"}, "values": {"host_band_gap_eV": 3.42, "stable_charges": [0, -1], "transition_levels": [{"charges": "0/-1", "above_valence_band_eV": 0.93, "below_conduction_band_eV": 2.49}]}, "measured": ["Measured on ZnS (phase not stated): defect level above the valence band 550 meV (for P, acceptor)."], "ground_state": {"method": "r²SCAN", "program": "our DFT code", "energy_above_hull_meV_per_atom": 0, "magnetic_order": "none"}, "notes_on_the_results": {"notes": ["Charges from +1 to −1 were calculated, in a supercell of 70 atoms whose images lie 10.1 Å apart. There, at one k-point, VASP relaxed eight defect structures with PBEsol, and then, with r²SCAN, the best at each charge that the defect held. A relaxation stops, often at its first step in the second functional, once it is predicted to gain under 4 meV more in the first or 8 meV in the second, and that gain is counted. One that runs out of steps may have up to 50 meV left. The size correction (after Kumagai and Oba) uses a static permittivity of 8.3 to 8.7 by axis. Of three sites it is on the one that is lowest at a charge of −1, by 0.02 and 0.02 eV in PBEsol. Its other charges were started only there, and on another site its levels may differ. Of the five sites that S has, only three were calculated.", "VASP then ran HSE06 on four of the defect's structures and on the perfect cell, with the atoms held. Those are the states that were stable in r²SCAN or might become so, and the hybrid hasn't tested any other charge. The valence-band top is the perfect cell's highest level, moved by r²SCAN's step from its k-point to the true top, and the gap of 3.4 eV is HSE06's by our DFT code.", "As the Fermi level rises through the gap, the defect's charge goes from 0 to −1. (0/−1) lies 0.93 eV above the valence-band top and 2.49 eV below the conduction-band bottom. No positive state was found to be stable in the gap (though the crossing (+1/0) lies only 0.15 eV inside the valence band).", "Counting from the valence-band top, the study from r²SCAN's energies, in the same gap, has (+1/0) unsettled at 0.17 eV; (0/−1) at 1.07 eV. Not all of that study's levels are settled.", "At a charge of −1, it has 4 Zn at 2.27 Å, where S had 4 Zn at 2.33 Å. At a charge of 0, with one unpaired electron and 40% of the atoms' spin on one P, it has 4 Zn at 2.29 to 2.38 Å, where S had 4 Zn at 2.33 Å.", "The study in r²SCAN traps a hole 1.07 eV from the valence-band top, at a charge of 0. Methods can differ by half an eV or more on such a carrier, even on one structure.", "HSE06 often makes so wide a gap too narrow, by a few tenths of an eV or, in the widest, by over 2 eV, so levels may lie further from one edge or both than is given, and one just inside the true gap may be missed.", "Another form of this crystal is 2 meV per atom lower, so this one may be unstable to a distortion that this supercell can't hold."]}, "run_times": {"this_property": ["Our DFT code, r²SCAN single point (10 atoms, 64 k-points): 6 s on 4 vCPUs (Intel Xeon).", "Our DFT code, HSE06 single point (10 atoms, 64 k-points): 31 s on 16 vCPUs (Intel Xeon).", "Our DFT code, r²SCAN single point with band energies (10 atoms, 121 k-points, bands at 4 k-points): 17 s on 4 vCPUs (Intel Xeon).", "Our DFT code, r²SCAN DFPT Γ-point phonons, permittivity and Born charges with their ground state (10 atoms, 100 k-points, 240-point k-mesh for the field's response in a reduced basis): 8.2 min on 16 vCPUs (Intel Xeon).", "pydefect, finite-size charge corrections, 15 runs: 2 to 4 s each on 4 vCPUs (AMD EPYC), summing to 39 s.", "Its runs, timed or not, include those on the perfect crystal, and the semilocal search for the defect's structures."]}}